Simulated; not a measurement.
{"formula": "Ru2TaGe", "space_group": "I4/mmm", "property": "Bader charges", "method": {"name": "r²SCAN, with Bader's analysis of the density", "program": "our DFT code", "known_error": "In our tests on over 100 crystals, our DFT code's and VASP's mean charges of an element differed by 0.01 e in the median, and by about 0.3 e at most, in perchlorates, where our DFT code's match a calculation with all the electrons."}, "notes": ["A Bader charge is not an oxidation state: in a salt it's usually smaller, and in an alloy it also counts how the atoms share the space.", "Our own script averages the atoms' charges, and gives any maximum of the density on a bond between two like atoms of a non-metal or metalloid to those atoms.", "Electrons between the atoms, as in an electride, count as an atom's unless the density has a maximum there.", "The values leave out spin–orbit coupling.", "The remaining notes are on the crystal's structure and ground state.", "The magnetic orders were compared without spin–orbit coupling, which is strong on Ru, and can change which is lowest.", "r²SCAN can give a metal moments that are too large, or that the real one lacks, and can choose the wrong order."], "caution": "The crystal's structure or ground state is in some doubt; see the notes after the results.", "values": {"mean_charges_e": {"Ru": -0.72, "Ta": 1.39, "Ge": 0.05}, "mean_basin_volumes_Å3": {"Ru": 16.3, "Ta": 12.6, "Ge": 13.7}}, "structure": {"cell": {"a": 4.445, "c": 5.963}, "sites": [["Ru", "4d", 0, 0.5, 0.25], ["Ta", "2a", 0, 0, 0], ["Ge", "2b", 0, 0, 0.5]], "relaxed_in": "r²SCAN", "starting_structure": "a calculated one from the Materials Project"}, "ground_state": {"method": "r²SCAN", "program": "our DFT code", "energy_above_hull_meV_per_atom": 77, "magnetic_order": "ferromagnetic", "kind_of_order_is_decided_in_this_method": false}, "notes_on_the_results": {"notes": ["The remaining notes are on the crystal's structure and ground state.", "The crystal's relaxation began in space group Fm-3m with 4 atoms in the primitive cell, and didn't keep that symmetry.", "Another structure of this formula, one from OQMD in space group I4/mmm too, with much the same sites, lies 44 meV per atom below the crystal.", "The magnetic order is undecided, since the lowest states are too close to rank with confidence."]}, "run_times": {"this_property": ["Our DFT code, r²SCAN single point with Bader charges (8 atoms, 2,048 k-points, spin-polarised): 44 s on 16 vCPUs (AMD EPYC)."]}}